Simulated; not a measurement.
{"series": "Guests making the same hops into vacancies of amorphous TiB₂, in which only the guest changes", "guest": "Hf", "host": "amorphous TiB₂", "what": "One Hf atom on a site of Ti, hopping into a vacancy of that site's element beside it. A real glass needn't diffuse by vacancies, which can close up, above all when it's warm.", "method": "Plane-wave PAW DFT in our DFT code, in neutral cells at the host's own lattice, with a Gaussian smearing of 0.1 eV and no vibrational terms. r²SCAN relaxed the atoms to about 0.025 eV/Å, and ran climbing-image elastic bands to 0.06, at the one k-point (¼, ¼, ¼) and without the program's default test that a top has only one unstable direction. Its energies are single points with a search for lower electronic states, on a shifted 2×2×2 mesh, with a smooth cutoff centred on 510 eV, and are extrapolated to no smearing. PBEsol and RPBE have the same structures, scaled to the host's volume in that functional, with no relaxation or search of their own, so a very low barrier can come out negative. They start from r²SCAN's state, or for a foreign guest from V to Ni afresh, with a moment on it.", "search": "The learned potential PET-MAD-S 1.6 tried 24 random vacancies, each with up to three of its nearest like atoms. 24 stayed open at both ends of a hop with a barrier, and each took its easiest such hop. r²SCAN ran 12 of them for the host's own atom, and these are among those that it confirmed. So they aren't a fair sample of all its sites, and probably favour that atom over a guest. A guest starts from that atom's band. The potential also relaxed three bowed paths for it, and r²SCAN ran the lowest that went another way, if that was about as low. Other neighbours' hops, and the vacancy's way back round the guest, weren't tried.", "definitions": "The substitution energy is that of exchanging a host atom for the guest, with both elements as reservoirs. It and the binding count from any lower state to which the host relaxed once its atom was put back (host_settled_by_eV). A vacancy's formation energy is against its own element too. The binding is positive where the guest makes the vacancy cheaper to form. The barrier is the path's top over its start. The activation over the host's own atom is the guest's barrier, less that atom's on the same hop and less the binding. An element's reference is its crystal, relaxed in each functional: hexagonal close-packed Hf; hexagonal close-packed Ti. A rate is (kT/h) exp(−barrier/kT), with that prefactor assumed, for a guest that is already at the start. It ignores the hop back, and so is no rate of diffusion. Neighbours lie within 0.45 Å of the sum of the two covalent radii. Charges and volumes are Bader's, and are null where the program warned of unstable basins at or beside the guest, and for Be, whose charges proved erratic. Moments are Hirshfeld's, and in a host that is otherwise no magnet a small one on the cell alone may be an artefact. atoms_near lists those within 3.6 Å of the guest, by their x, y and z from it in Å. band is at the one k-point, and gives each image's distance of the guest from its start in Å, and its energy in eV. Of the other bands, an unfinished one was usually stopped as too high, so its top is no saddle, and one to no well ends under 0.05 eV below its top. band's_warnings are the program's own codes. estimated_change_at_a_relaxed_volume_eV comes from the pressures and the bulk modulus, and isn't included in any value.", "lab_check": "This sort of host hasn't been checked. In metallic glasses, changes between guests in the main method's mean activation over the host's own atom missed those in measured activation energies of diffusion by 105% of their size.", "known_errors": "Sites differ, and one guest's barriers in one host scatter by a median 60% of their mean. A missed path leaves a barrier too high. Twice as many bowed paths from another seed moved 48 barriers by a mean of 0.000 eV (0.0% of their mean size). Going from the one k-point to the mesh moved 1309 barriers of voids and vacancies by a mean of 0.05 eV (5% of their mean size), and a 3×3×3 mesh then moved 16 voids' barriers by a mean of 0.02 eV (1% of their mean size). VASP's r²SCAN, on the same structures, differed from 23 barriers by a mean of 0.005 eV (0.5% of their mean size). The test of a top's order left 13 voids' barriers unchanged, 12 of them in metallic glasses. Three more, in trial cells of nitrides, gave no comparison, as the repeat found a lower start. No larger cell was tried.", "the_host": {"cells": "3 periodic cells with no surface, chosen from four or five for a low energy and no strong Bragg peak, though so small a cell can be partly ordered or demixed. Learned potentials quenched them from the melt (NEP89, under 1 GPa, at about 100 and 500 K/ps). The learned PET-MAD-S 1.6 annealed each briefly and kept whichever of 450 or more local disturbances, swaps of unlike atoms among them, lowered it, and r²SCAN relaxed it to about zero stress. Such a glass can still settle further, and a deposited film can be more porous, less pure or crystalline.", "atoms_in_a_cell": {"B": 80, "Ti": 40}, "in_r²SCAN_without_spin": {"density_g_cm3": 4.17, "one_cell's_rough_bulk_modulus_GPa": 210, "states_at_the_Fermi_level_per_eV_and_atom": 0.28, "mean_Bader_charges_e": {"B": -0.72, "Ti": 1.43}}}, "over_the_hops": {"on_Ti_sites": {"substitution_energy_eV": {"count": 4, "mean": {"r²SCAN": 0.39, "PBEsol": 0.37, "RPBE": 0.39}, "r²SCAN's_range": [0.11, 0.56], "r²SCAN's_standard_error": 0.1, "methods'_agreement_beyond_0.05_eV": {"on_each_member's_sign": {"agree": 4, "disagree": 0}, "on_each_pair's_order": {"agree": 5, "disagree": 0, "too_close_to_tell": 1}}}, "binding_to_the_vacancy_eV": {"count": 4, "mean": {"r²SCAN": 0.17, "PBEsol": 0.13, "RPBE": 0.16}, "r²SCAN's_range": [0.01, 0.28], "r²SCAN's_standard_error": 0.06, "methods'_agreement_beyond_0.05_eV": {"on_each_member's_sign": {"agree": 3, "disagree": 0, "too_close_to_tell": 1}, "on_each_pair's_order": {"agree": 3, "disagree": 1, "too_close_to_tell": 2}}}, "barrier_eV": {"count": 4, "mean": {"r²SCAN": 1.75, "PBEsol": 1.7, "RPBE": 1.7}, "r²SCAN's_range": [1.5, 2.02], "r²SCAN's_standard_error": 0.13, "methods'_agreement_beyond_0.05_eV": {"on_each_member's_sign": {"agree": 4, "disagree": 0}, "on_each_pair's_order": {"agree": 6, "disagree": 0}}}, "activation_over_the_host's_own_atom_eV": {"count": 4, "mean": {"r²SCAN": -0.13, "PBEsol": -0.16, "RPBE": -0.13}, "r²SCAN's_range": [-0.33, 0.08], "r²SCAN's_standard_error": 0.11, "methods'_agreement_beyond_0.05_eV": {"on_each_member's_sign": {"agree": 3, "disagree": 0, "too_close_to_tell": 1}, "on_each_pair's_order": {"agree": 5, "disagree": 0, "too_close_to_tell": 1}}}}}, "hops": [{"hop": 1, "cell": 2, "between_sites_of": "Ti", "barrier_eV": {"r²SCAN": 1.92, "PBEsol": 1.91, "RPBE": 1.85}, "substitution_energy_eV": {"r²SCAN": 0.45, "PBEsol": 0.42, "RPBE": 0.46}, "binding_to_the_vacancy_eV": {"r²SCAN": 0.19, "PBEsol": 0.2, "RPBE": 0.19}, "activation_over_the_host's_own_atom_eV": {"r²SCAN": 0.02, "PBEsol": 0.01, "RPBE": 0.02}, "barrier_of_the_host's_own_atom_eV": {"r²SCAN": 1.7, "PBEsol": 1.71, "RPBE": 1.64}, "vacancy's_formation_energy_with_no_guest_eV": {"r²SCAN": 2.41, "PBEsol": 2.81, "RPBE": 2.27}, "log10_of_the_hop's_rate_per_s": {"100 °C": {"r²SCAN": -13.0, "PBEsol": -13.0, "RPBE": -12.0, "spread": 1.0}, "400 °C": {"r²SCAN": -1.2, "PBEsol": -1.2, "RPBE": -0.7, "spread": 0.5}}, "in_r²SCAN": {"with_no_vacancy": {"distance_from_the_site_Å": 0.1, "neighbours": {"B": {"count": 11, "shortest_Å": 2.32, "mean_Å": 2.53}, "Ti": {"count": 8, "shortest_Å": 2.84, "mean_Å": 3.12}}, "charge_e": 1.54, "volume_Å³": 12.5, "moment_μB": 0.0, "cell's_moment_μB": 0.3}, "at_the_start": {"neighbours": {"B": {"count": 11, "shortest_Å": 2.29, "mean_Å": 2.52}, "Ti": {"count": 7, "shortest_Å": 2.99, "mean_Å": 3.18}}, "charge_e": 1.64, "volume_Å³": 12.7, "moment_μB": 0.0, "atoms_near": "B -1.48 1.16 -1.31; B -0.10 1.93 1.36; B 1.41 1.02 1.60; B 0.24 -2.29 0.63; B 2.36 0.00 0.44; B -0.70 -1.41 1.82; B 1.84 -1.60 0.00; B -2.17 -0.51 -1.20; B -1.58 2.15 0.19; B 2.39 1.58 -0.56; B 1.41 2.53 0.68; Ti -2.02 -2.20 0.16; Ti 0.64 -2.47 -1.78; Ti -0.19 0.32 3.11; Ti 0.68 2.17 -2.15; Ti 1.65 -1.41 2.32; Ti -0.58 -0.23 -3.16; Ti 2.84 -0.19 -2.01; B -1.85 -1.98 -2.21"}, "at_the_top": {"neighbours": {"B": {"count": 10, "shortest_Å": 2.24, "mean_Å": 2.54}, "Ti": {"count": 6, "shortest_Å": 2.67, "mean_Å": 3.28}}, "charge_e": 1.67, "volume_Å³": 12.9, "moment_μB": 0.0, "cell's_moment_μB": 0.4}, "moving_most_across_the_top": "the guest", "jump_Å": 2.32, "neighbours_left_behind": 11, "other_atoms_that_moved_over_1_Å": [], "band": [[0.0, 0.0], [0.2, 0.29], [0.8, 1.54], [1.3, 1.96], [2.0, 1.41], [2.3, 1.16], [2.3, 1.34], [2.3, 1.39]], "band's_warnings": ["neb_end_point"], "moved_with_spin": false, "rise_in_the_cell's_pressure_from_start_to_top_GPa": 0.44, "estimated_change_at_a_relaxed_volume_eV": {"barrier": 0.0}}}, {"hop": 2, "cell": 2, "between_sites_of": "Ti", "barrier_eV": {"r²SCAN": 1.58, "PBEsol": 1.55, "RPBE": 1.6}, "end_over_start_eV": {"r²SCAN": -0.94, "PBEsol": -0.97, "RPBE": -0.81}, "substitution_energy_eV": {"r²SCAN": 0.11, "PBEsol": 0.09, "RPBE": 0.12}, "binding_to_the_vacancy_eV": {"r²SCAN": 0.01, "PBEsol": 0.01, "RPBE": 0.01}, "activation_over_the_host's_own_atom_eV": {"r²SCAN": 0.08, "PBEsol": 0.07, "RPBE": 0.09}, "barrier_of_the_host's_own_atom_eV": {"r²SCAN": 1.49, "PBEsol": 1.47, "RPBE": 1.5}, "vacancy's_formation_energy_with_no_guest_eV": {"r²SCAN": 3.32, "PBEsol": 3.61, "RPBE": 3.05}, "log10_of_the_hop's_rate_per_s": {"100 °C": {"r²SCAN": -8.4, "PBEsol": -8.1, "RPBE": -8.7, "spread": 0.6}, "400 °C": {"r²SCAN": 1.3, "PBEsol": 1.5, "RPBE": 1.2, "spread": 0.3}}, "in_r²SCAN": {"with_no_vacancy": {"distance_from_the_site_Å": 0.2, "neighbours": {"B": {"count": 10, "shortest_Å": 2.36, "mean_Å": 2.57}, "Ti": {"count": 8, "shortest_Å": 2.85, "mean_Å": 3.18}}, "charge_e": 1.51, "volume_Å³": 13.2, "moment_μB": 0.0, "cell's_moment_μB": 0.5}, "at_the_start": {"neighbours": {"B": {"count": 10, "shortest_Å": 2.38, "mean_Å": 2.58}, "Ti": {"count": 6, "shortest_Å": 2.84, "mean_Å": 3.06}}, "charge_e": 1.54, "volume_Å³": 13.4, "moment_μB": 0.0, "cell's_moment_μB": 0.4}, "at_the_top": {"neighbours": {"B": {"count": 8, "shortest_Å": 2.22, "mean_Å": 2.53}, "Ti": {"count": 6, "shortest_Å": 2.96, "mean_Å": 3.25}}, "charge_e": 1.71, "volume_Å³": 14.3, "moment_μB": 0.0}, "moving_most_across_the_top": "the guest", "at_the_end": {"neighbours": {"B": {"count": 12, "shortest_Å": 2.3, "mean_Å": 2.58}, "Ti": {"count": 7, "shortest_Å": 3.32, "mean_Å": 3.52}}, "charge_e": 1.84, "volume_Å³": 13.5, "moment_μB": 0.0}, "jump_Å": 3.56, "neighbours_left_behind": 12, "other_atoms_that_moved_over_1_Å": [], "band": [[0.0, 0.0], [0.2, 0.12], [0.4, 0.45], [0.6, 0.74], [1.1, 1.3], [1.8, 1.68], [2.5, 1.05], [3.0, -0.01], [3.5, -0.63], [3.6, -0.88], [3.6, -1.03]], "moved_with_spin": false, "rise_in_the_cell's_pressure_from_start_to_top_GPa": -0.27, "estimated_change_at_a_relaxed_volume_eV": {"barrier": 0.01}}}, {"hop": 3, "cell": 3, "between_sites_of": "Ti", "end_over_start_eV": {"r²SCAN": -0.29, "PBEsol": -0.52, "RPBE": -0.31}, "substitution_energy_eV": {"r²SCAN": 0.42, "PBEsol": 0.4, "RPBE": 0.41}, "binding_to_the_vacancy_eV": {"r²SCAN": 0.28, "PBEsol": 0.14, "RPBE": 0.23}, "activation_over_the_host's_own_atom_eV": {"r²SCAN": -0.29, "PBEsol": -0.38, "RPBE": -0.3}, "barrier_of_the_host's_own_atom_eV": {"r²SCAN": 1.51, "PBEsol": 1.51, "RPBE": 1.46}, "vacancy's_formation_energy_with_no_guest_eV": {"r²SCAN": 3.97, "PBEsol": 4.35, "RPBE": 3.72}, "log10_of_the_hop's_rate_per_s": {"100 °C": {"r²SCAN": -7.3, "PBEsol": -4.4, "RPBE": -6.0, "spread": 2.9}, "400 °C": {"r²SCAN": 1.9, "PBEsol": 3.6, "RPBE": 2.7, "spread": 1.7}}, "in_r²SCAN": {"with_no_vacancy": {"distance_from_the_site_Å": 0.1, "neighbours": {"B": {"count": 10, "shortest_Å": 2.3, "mean_Å": 2.48}, "Ti": {"count": 8, "shortest_Å": 2.86, "mean_Å": 3.18}}, "charge_e": 1.64, "volume_Å³": 12.1, "moment_μB": 0.0}, "at_the_start": {"neighbours": {"B": {"count": 11, "shortest_Å": 2.32, "mean_Å": 2.58}, "Ti": {"count": 6, "shortest_Å": 3.03, "mean_Å": 3.24}}, "charge_e": 1.77, "volume_Å³": 12.7, "moment_μB": 0.0, "atoms_near": "B 1.30 0.67 -1.79; B 1.72 0.42 1.52; B -1.13 1.89 -0.80; B -2.19 0.62 -0.76; B 1.09 -1.13 1.85; B -2.16 -1.05 -0.37; B 1.50 -1.07 -1.75; B 0.01 1.62 -2.06; B -1.09 0.05 2.68; B -1.95 -0.88 -2.12; Ti 1.63 -2.55 0.24; B -0.64 1.69 2.44; Ti 3.06 0.32 -0.47; Ti -1.45 -2.17 1.73; B 1.08 2.01 2.24; Ti -0.21 -2.58 -1.90; Ti -2.92 0.52 1.44; B -0.97 3.26 0.26"}, "at_the_top": {"neighbours": {"B": {"count": 11, "shortest_Å": 2.25, "mean_Å": 2.5}, "Ti": {"count": 6, "shortest_Å": 3.02, "mean_Å": 3.42}}, "charge_e": 1.83, "volume_Å³": 12.7, "moment_μB": 0.0, "atoms_near": "B 1.51 -1.37 0.94; B 0.74 1.02 1.96; B 0.82 -0.64 -2.12; B -1.93 0.54 -1.25; B -0.94 0.54 2.14; B -1.69 1.81 -0.14; B -0.60 0.21 -2.42; B 2.16 0.09 1.54; B 0.15 -2.25 1.41; B -1.76 -1.04 -1.77; B -1.22 -1.29 2.10; Ti 2.73 -0.88 -0.95; B 1.50 2.41 1.20; Ti -3.01 -0.46 0.78; B -2.24 1.67 1.48; Ti 0.66 -0.93 3.27; B 1.19 -2.40 -2.29; Ti -1.29 2.45 -2.24"}, "moving_most_across_the_top": "the guest", "at_the_end": {"neighbours": {"B": {"count": 12, "shortest_Å": 2.37, "mean_Å": 2.52}, "Ti": {"count": 5, "shortest_Å": 2.88, "mean_Å": 3.08}}, "charge_e": 1.68, "volume_Å³": 12.2, "moment_μB": 0.0}, "jump_Å": 2.63, "neighbours_left_behind": 12, "other_atoms_that_moved_over_1_Å": [], "band": [[0.0, 0.0], [0.2, 0.44], [0.4, 0.68], [0.7, 1.1], [1.3, 1.39], [1.9, 0.91], [2.4, -0.15], [2.6, -0.46]], "moved_with_spin": false, "rise_in_the_cell's_pressure_from_start_to_top_GPa": -0.4, "estimated_change_at_a_relaxed_volume_eV": {"barrier": 0.01}}}, {"hop": 4, "cell": 3, "between_sites_of": "Ti", "barrier_eV": {"r²SCAN": 2.02, "PBEsol": 2.04, "RPBE": 1.94}, "end_over_start_eV": {"r²SCAN": 0.1, "PBEsol": 0.04, "RPBE": 0.11}, "substitution_energy_eV": {"r²SCAN": 0.56, "PBEsol": 0.57, "RPBE": 0.56}, "binding_to_the_vacancy_eV": {"r²SCAN": 0.19, "PBEsol": 0.15, "RPBE": 0.18}, "activation_over_the_host's_own_atom_eV": {"r²SCAN": -0.33, "PBEsol": -0.36, "RPBE": -0.32}, "barrier_of_the_host's_own_atom_eV": {"r²SCAN": 2.16, "PBEsol": 2.25, "RPBE": 2.08}, "vacancy's_formation_energy_with_no_guest_eV": {"r²SCAN": 3.67, "PBEsol": 3.9, "RPBE": 3.43}, "log10_of_the_hop's_rate_per_s": {"100 °C": {"r²SCAN": -14.4, "PBEsol": -14.6, "RPBE": -13.4, "spread": 1.2}, "400 °C": {"r²SCAN": -2.0, "PBEsol": -2.1, "RPBE": -1.4, "spread": 0.7}}, "in_r²SCAN": {"with_no_vacancy": {"distance_from_the_site_Å": 0.1, "neighbours": {"B": {"count": 9, "shortest_Å": 2.31, "mean_Å": 2.45}, "Ti": {"count": 9, "shortest_Å": 2.78, "mean_Å": 3.16}}, "charge_e": 1.53, "volume_Å³": 12.2, "moment_μB": 0.0}, "at_the_start": {"neighbours": {"B": {"count": 9, "shortest_Å": 2.32, "mean_Å": 2.45}, "Ti": {"count": 8, "shortest_Å": 2.84, "mean_Å": 3.23}}, "charge_e": 1.63, "volume_Å³": 12.5, "moment_μB": 0.0}, "at_the_top": {"neighbours": {"B": {"count": 8, "shortest_Å": 2.25, "mean_Å": 2.52}, "Ti": {"count": 6, "shortest_Å": 2.71, "mean_Å": 3.25}}, "charge_e": 1.69, "volume_Å³": 13.4, "moment_μB": 0.0, "atoms_near": "B -2.03 0.36 0.91; B -2.00 0.51 -0.99; B 2.19 0.24 -0.60; B -0.25 -2.15 1.27; B -1.69 1.87 0.40; B 1.64 1.90 -0.59; B -1.47 -0.70 -2.14; Ti 2.00 -1.19 1.39; Ti 0.33 1.31 -2.62; B 1.02 0.40 2.83; B 0.08 -1.15 -2.84; B 0.42 2.95 -0.93; Ti -1.16 -0.79 2.82; B -0.69 -3.08 -0.06; Ti -2.81 -1.71 0.05; B -0.67 3.20 0.42; B 2.84 1.36 -1.71"}, "moving_most_across_the_top": "the guest", "at_the_end": {"neighbours": {"B": {"count": 9, "shortest_Å": 2.3, "mean_Å": 2.43}, "Ti": {"count": 7, "shortest_Å": 2.8, "mean_Å": 3.23}}, "charge_e": 1.71, "volume_Å³": 12.4, "moment_μB": 0.0}, "jump_Å": 2.6, "neighbours_left_behind": 11, "other_atoms_that_moved_over_1_Å": [], "band": [[0.0, 0.0], [0.0, 0.07], [0.1, 0.18], [0.7, 1.32], [1.3, 2.18], [2.0, 1.13], [2.6, 0.2]], "moved_with_spin": false, "rise_in_the_cell's_pressure_from_start_to_top_GPa": 0.24, "estimated_change_at_a_relaxed_volume_eV": {"barrier": 0.0}}}], "run_times": ["r²SCAN relaxations and elastic bands in our DFT code, for a hop into a vacancy, 4 runs (119 atoms): 24 to 36 s each on one H200.", "searches for lower electronic states, and single points in r²SCAN, PBEsol and RPBE, in our DFT code, 6 runs (119 to 120 atoms): 23 to 74 s each on one H200.", "a search for paths on the learned potential PET-MAD-S 1.6, 4 runs (119 atoms): 636 to 881 s each on 4 vCPUs (AMD EPYC).", "r²SCAN relaxations and elastic bands in our DFT code, for a hop into a vacancy, 4 runs (119 atoms): 23 to 28 s each on one H100.", "searches for lower electronic states, and single points in r²SCAN, PBEsol and RPBE, in our DFT code, 9 runs (119 to 120 atoms): 23 to 82 s each on one H100.", "r²SCAN relaxations in our DFT code, of a guest on the host's site, 4 runs (120 atoms): 52 to 101 s each on 8 vCPUs (AMD EPYC 9755).", "r²SCAN relaxation of an element's crystal in our DFT code, 2 runs (2 atoms): 12 to 15 s each on 8 vCPUs (AMD EPYC).", "PBEsol relaxation of an element's crystal in our DFT code, 2 runs (2 atoms): 8 to 10 s each on 8 vCPUs (AMD EPYC).", "RPBE relaxation of an element's crystal in our DFT code, 2 runs (2 atoms): 8 to 11 s each on 8 vCPUs (AMD EPYC)."]}